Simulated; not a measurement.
{"formula": "LaYGaGe", "space_group": "Amm2", "property": "relaxed structure and formation energy", "method": {"name": "r²SCAN", "program": "dft", "known_error": "On alloys and other crystals with few anions or none in our tests, it missed measured formation enthalpies by 0.05 eV per atom and volumes by 1.5% on average. Its competing phases and elements may have used any of our builds. Put on one zero, their energies agreed within 0.13 meV per atom in nine of ten, but about one magnetic run in fifty ended in another state."}, "notes": ["A learned potential took the relaxation's first steps, and DFT finished it. No distortion of lower symmetry was looked for, except any that an order of spins or orbitals brings, so the crystal may be unstable against one.", "In our tests the cohesive energies of 22 transition metals missed by 0.4 eV per atom on average, and a compound carries its elements' errors in proportion.", "The states at the Fermi level are averaged over about 0.1 eV.", "Our list of phases has no other structure of this formula, so none was compared."], "values": {"formation_energy_eV_per_atom": -0.858, "energy_above_hull_meV_per_atom": 54, "cohesive_energy_eV_per_atom": 4.55, "band_gap_eV": 0.0, "states_at_fermi_level_per_eV_per_atom": 0.46, "unenhanced_sommerfeld_coefficient_mJ_per_K2_per_mol_of_atoms": 1.07, "density_g_per_cm3": 6.03, "volume_Å3_per_atom": 25.47, "magnetic_order": "antiferromagnetic", "kind_of_order_is_decided_in_this_method": true, "net_moment_μB_per_formula_unit": 0.0, "dimensions_of_bonding": 3, "is_polar": true, "nearest_neighbours_Å": {"Ga–Ge": 2.62, "Y–Ge": 3.1, "La–Ga": 3.13}, "neighbours": {"La": "4 Ga at 3.13 Å, 3 Ge (1 at 3.15 and 2 at 3.32 Å) and 6 Y (2 at 3.77 and 4 at 3.89 Å)", "Y": "4 Ge at 3.10 Å, 3 Ga (2 at 3.22 and 1 at 3.29 Å) and 6 La (2 at 3.77 and 4 at 3.89 Å)", "Ga": "2 Ge at 2.62 Å (103° apart), 4 La at 3.13 Å and 3 Y (2 at 3.22 and 1 at 3.29 Å)", "Ge": "2 Ga at 2.62 Å (103° apart), 4 Y at 3.10 Å and 3 La (1 at 3.15 and 2 at 3.32 Å)"}, "lowest_mixture_of_other_formulas": [{"formula": "La4Ge3", "space_group": "I-43d", "share_of_atoms": 0.292, "formation_energy_eV_per_atom": -0.974, "structure_is_by_analogy": true}, {"formula": "Y4Ge3", "space_group": "I-43d", "share_of_atoms": 0.292, "formation_energy_eV_per_atom": -1.013, "structure_is_by_analogy": true}, {"formula": "LaGa2", "space_group": "P6/mmm", "share_of_atoms": 0.25, "formation_energy_eV_per_atom": -0.819, "structure_is_from": "the Materials Project"}, {"formula": "YGa", "space_group": "Cmcm", "share_of_atoms": 0.167, "formation_energy_eV_per_atom": -0.764, "structure_is_from": "the Materials Project"}], "energy_above_that_mixture_meV_per_atom": 54}, "structure": {"cell": {"a": 4.086, "b": 4.438, "c": 11.239}, "sites": [["La", "2a", 0, 0, 0], ["Y", "2b", 0.5, 0, 0.2814], ["Ga", "2b", 0.5, 0, 0.5741], ["Ge", "2a", 0, 0, 0.7195]], "relaxed_in": "r²SCAN", "before_relaxation": {"source": "a calculated one from the Alexandria database", "space_group": "Amm2", "cell": {"a": 4.094, "b": 4.449, "c": 11.232}, "sites": [["La", "2a", 0, 0, 0], ["Y", "2b", 0.5, 0, 0.279], ["Ga", "2b", 0.5, 0, 0.5713], ["Ge", "2a", 0, 0, 0.7211]]}}, "notes_on_the_results": {"notes": ["The hull is built from a list of measured and predicted phases of these elements, in the same method. Most of those were relaxed by a learned potential and then loosely by DFT, which in a few left the potential's cell as it was. Unlike the crystal, the competing phases and elements weren't searched for opposed orders of spins that no one atom holds, which could lower some of them.", "The formation energy is relative to double hcp La, hcp Y (ferromagnetic in r²SCAN, unlike the real metal; the moments lower that metal by about 40 meV per Y atom), α-Ga and diamond Ge.", "Each spin is spread over several atoms or lies between them. The spin density's absolute value adds up to 0.82 μB per formula unit, and the moments within atomic spheres, without their signs, to 0.29. The state that counts as parallel spins has a net moment of 0.68 μB per formula unit. DFT often gives a metal weak moments that the real one lacks, so this one's may not be real."]}, "run_times": {"relaxation_and_ground_state": ["The learned potential PET-MAD, first guess at the structure, which DFT may not use (4 atoms): 9 s on 4 vCPUs (Intel Xeon).", "r²SCAN single point, 8 runs: from 9 s (4 atoms, 336 k-points, light settings) to 48 s (8 atoms, 168 k-points, spin-polarised, light settings) on 4 vCPUs, summing to 3.0 min.", "r²SCAN single point (8 atoms, 192 k-points, spin-polarised, light settings): 10 s on 16 vCPUs (AMD EPYC).", "r²SCAN relaxation, 3 runs (4 atoms): from 20 s (420 k-points, spin-polarised, 6 steps) to 64 s (2,048 k-points, spin-polarised, 5 steps) on 16 vCPUs (AMD EPYC), summing to 1.8 min.", "r²SCAN relaxation (4 atoms, 420 k-points, 5 steps): 27 s on 4 vCPUs (Intel Xeon).", "r²SCAN single point, 12 runs (spin-polarised): from 15 s (4 atoms, 192 k-points, light settings) to 3.9 min (8 atoms, 1,024 k-points) on 4 vCPUs (Intel Xeon), summing to 14 min.", "r²SCAN single point, 2 runs (8 atoms, 2,400 k-points, spin-polarised): 3.8 to 5.9 min each on 16 vCPUs (Intel Xeon).", "r²SCAN single point, 2 runs (8 atoms, 1,024 k-points, spin-polarised): 11 to 27 min each on 4 vCPUs (Intel Xeon).", "r²SCAN relaxation (8 atoms, 196 k-points, spin-polarised, 5 steps): 47 s on 4 vCPUs (AMD EPYC).", "r²SCAN single point with band energies (8 atoms, 1,024 k-points, bands at 219 k-points, spin-polarised): 4.3 min on 4 vCPUs (Intel Xeon).", "Together these used 7.1 vCPU-hours."]}}